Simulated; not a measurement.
{"formula": "Cs2Pb2Si2O7", "space_group": "P-3m1", "property": "band gap", "method": {"name": "HSE06, without phonons or spin–orbit coupling, but for the values that name the coupling", "program": "dft", "known_error": "In our tests on crystals other than halides to which it gave 4 to 6 eV, HSE06 missed 14 measured band gaps by 0.4 eV on average, nearly always too narrow, and 28 edges of absorption by as much, either way."}, "notes": ["HSE06's band edges were sought on its k-mesh, at points where the ground state's bands lie at or near their edges, and where its own levels pointed to a narrower gap. So a place that symmetry doesn't fix is usually taken from those bands, and is only rough.", "The change that spin–orbit coupling makes to the gap is from HSE06 made self-consistent with it.", "Coordinates of k are in the reciprocal axes of the conventional cell."], "structure": {"cell": {"a": 5.788, "c": 8.406}, "sites": [["Cs", "2d", "1/3", "2/3", 0.4044], ["Pb", "2d", "1/3", "2/3", 0.8942], ["Si", "2c", 0, 0, 0.1967], ["O", "1a", 0, 0, 0], ["O", "6i", 0.1542, 0.8458, 0.7419]], "relaxed_in": "r²SCAN", "starting_structure": "a calculated one, made by putting other elements into a structure from the Materials Project or the Crystallography Open Database and relaxing it with the learned potential PET-OMat"}, "values": {"band_gap_eV": 4.45, "gap_type": "indirect", "valence_top_at": "near k = (0.28, 0.28, 0.47)", "conduction_bottom_at": "K", "least_direct_gap_eV": 4.5, "least_direct_gap_at": "K", "band_gap_with_spin_orbit_eV": 4.37, "least_direct_gap_with_spin_orbit_eV": 4.42}, "ground_state": {"method": "r²SCAN", "program": "dft", "energy_above_hull_meV_per_atom": 0, "band_gap_eV": 3.79, "band_gap_with_spin_orbit_eV": 3.7, "magnetic_order": "none"}, "run_times": {"this_property": ["HSE06 single point with band energies, 2 runs (13 atoms): 15 s (36 k-points, bands at 5 k-points) and 16 s (18 k-points, bands at 1 k-point) on 16 vCPUs (Intel Xeon).", "HSE06+SOC single point with band energies (13 atoms, 18 k-points, bands at 1 k-point): 37 s on 16 vCPUs (Intel Xeon).", "Together these used 18 vCPU-minutes."]}}